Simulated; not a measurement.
{"formula": "LaNb7O19", "space_group": "P321", "property": "vacancy", "of": {"defect": "La vacancy", "charge": 0}, "method": {"name": "r²SCAN supercell, relaxed in a fixed cell", "program": "dft", "known_error": "In 25 pure metals the vacancy's energy was 0.3 eV from the measured one on average and up to 1.1 eV off, and five vacancies other than O's in compounds with a gap were 0.2 to 1.1 eV too low; no alloy or metallic compound was checked, and of magnetic compounds only two oxides, whose O vacancies were 0.3 and 0.9 eV too high."}, "notes": ["Only the neutral defect was calculated, though in a crystal with a gap a charged one may cost less.", "The remaining notes are on the crystal's structure and ground state.", "The gap in r²SCAN is typically 20 to 30% too narrow, by our tests."], "structure": {"cell": {"a": 6.255, "c": 20.11}, "sites": [["La", "2d", "1/3", "2/3", 0.1537], ["Nb", "2d", "1/3", "2/3", 0.8414], ["Nb", "3e", 0.6448, 0, 0], ["Nb", "3f", 0.359, 0, 0.5], ["Nb", "6g", 0.0004, 0.359, 0.3124], ["O", "2d", "1/3", "2/3", 0.0226], ["O", "2d", "1/3", "2/3", 0.2854], ["O", "2d", "1/3", "2/3", 0.511], ["O", "2d", "1/3", "2/3", 0.6821], ["O", "3e", 0.2429, 0, 0], ["O", "3f", 0.757, 0, 0.5], ["O", "6g", -0.0002, 0.7546, 0.6927], ["O", "6g", 0.0347, 0.4133, 0.4032], ["O", "6g", 0.0537, 0.4287, 0.7907], ["O", "6g", 0.0575, 0.6206, 0.9058]], "relaxed_in": "r²SCAN", "starting_structure": "a measured one from the Crystallography Open Database"}, "values": {"formation_energy_with_its_atom_put_in_its_element_eV": null, "element_as": null, "change_of_net_moment_muB": null}, "ground_state": {"method": "r²SCAN", "program": "dft", "energy_above_hull_meV_per_atom": 0, "magnetic_order": "none"}, "notes_on_the_results": {"notes": ["Its energy isn't settled. Of the 123 atoms over 5.1 Å away, it moves 1 by more than the 0.5 Å that is allowed. The largest such move is O's 0.55 Å, so the supercell may be too small for it, or the crystal unstable. The crystal itself has a lower form, into which the defect lets it relax. With the atom put back, the supercell of 162 atoms relaxes to 2 meV per atom under the crystal, or 0.27 eV in all. There O has moved furthest, by 0.26 Å, and to within 0.1 Å the space group is P1. In a supercell of 162 atoms that repeats every 10.8 Å, the calculation gave 13.44 eV for the vacancy, against double hcp La (space group P6_3/mmc). The vacancy is set against the supercell relaxed without it, which lies 0.27 eV under the undistorted crystal. The cell's net moment changed by 1.00 μB. A lone vacancy's energy in this crystal may be very different, so nothing here counts as a value. A learned potential (PET-OMat) gave DFT its first guess. Four further starting structures for DFT had a new bond between two of the vacancy's anions. One of those gave the lowest form. Its lead over the other forms may include the crystal's own gain."]}, "run_times": {"this_property": ["Choice of a supercell: 2 s on 16 vCPUs (AMD EPYC).", "The learned potential PET-OMat, relaxations of a supercell with a vacancy (161 atoms, 1 defect position): 4.2 min on 16 vCPUs (Intel Xeon).", "r²SCAN relaxation in a fixed cell, 11 runs (4 k-points): from 2.5 min (161 atoms, 13 steps) to 11 min (161 atoms, spin-polarised, 20 steps) on 16 vCPUs (AMD EPYC), summing to 54 min.", "r²SCAN single point, 14 runs: from 21 s (54 atoms, 36 k-points) to 4.3 min (161 atoms, 12 k-points, spin-polarised) on 16 vCPUs (AMD EPYC), summing to 26 min.", "r²SCAN single point (54 atoms, 12 k-points): 37 s on 4 vCPUs (AMD EPYC).", "Together these used 23 vCPU-hours.", "Its runs, timed or not, include those on the perfect crystal, but not any shared ones behind its element's energy."]}}